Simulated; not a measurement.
{"title": "On InF₃(01-12), TiCl₄ hands one Cl to one In atom that has 1 already, and leaves with one of the surface's halogen atoms", "sort": "barrier of a ligand exchange", "process": "A model of a step in thermal atomic layer etching. Materials and reagents are varied systematically, so this pair needn't be a known or workable etch.", "equation": "F* + TiCl₄ → Cl* + TiFCl₃", "notation": "A star marks what is bound to the surface. Each gas is the one written molecule, though some would condense or form dimers, as those of Al and Ga do strongly.", "surface": "InF₃(01-12). The reacting atom is one of the top In atoms, chosen for its low coordination. Before any exchange it has 6 F as neighbours, of which no F is terminal. Only paths that hand the ligand to that atom were searched. It already carries 1 Cl in place of as many of the surface's F, in the lowest form that a search with the potential and DFT's relaxations found.", "series": [{"series": "On fluorides and fluorinated surfaces, TiCl₄ hands one Cl to a metal atom that has 1 already, and leaves with one of the surface's halogen atoms", "what_changes": "the surface", "here": "InF₃(01-12)"}, {"series": "On InF₃(01-12), a reagent hands one Cl to one In atom that has 1 already, and leaves with one of the surface's halogen atoms", "what_changes": "the reagent", "here": "TiCl₄"}, {"series": "On InF₃(01-12), TiCl₄ hands one Cl after another to one In atom", "what_changes": "the number that the atom has already", "here": 1}], "method": {"slab": "The slab was cut from the crystal, at r²SCAN+rVV10's lattice, as a stoichiometric and nonpolar one whose ending the learned potential PET-MAD chose. Both its sides were relaxed in r²SCAN+rVV10 before its lowest atoms were held. As it relaxed, the face rebuilt itself, so that its top octahedra share edges in pairs, and none has a terminal F. For this record DFT relaxed all but the 24 held atoms of the slab's 96 (In₂₄ClF₇₁), in a periodic cell of 11.46 by 11.74 Å at 61° (1.17 nm²) that is 27.5 Å high.", "dft": "Plane-wave PAW DFT, with a cutoff of 570 eV (around which the plane waves fade out), the Γ point alone, Gaussian smearing of 0.02 eV and a dipole correction. Each gas is one molecule in a box, at the same cutoff. Structures were converged on r²SCAN+rVV10's own forces, to 0.03 eV/Å unless a doubt says otherwise, by our optimiser, in which a learned potential only chooses the next point. Each energy is then a single point with a search for lower electronic states, magnetic ones included. The values in HSE06-D3(BJ), rev-vdW-DF2, RPBE and ωB97M-V are such single points on r²SCAN+rVV10's structures, and not those methods' own minima or saddles. RPBE has no dispersion term, so can put a state that dispersion binds, as it does a large adsorbed molecule, far too high.", "search": "Paths were searched with the potential PET-MAD (PET-MAD-S 1.6, learned from r²SCAN without spin), with D3(BJ) added. From 64 choices of reacting atoms it relaxed 336 poses with the bonds half made, tried to climb from 50 of them to saddles, and drove the bonds from 78 other starts, and found 2 paths, repeats included. The choices were of these sorts: Ti goes to a bridging F of the same In atom; Ti goes to a bridging F that isn't bonded to that In atom. One of the lowest paths was then tried in the DFT run that was kept. A path, or another reaction altogether, may exist. Where a path's products lie above its saddle, it was ranked mostly by their energy in the potential.", "zero_point_terms": "They are harmonic, from the vibrations of 18 atoms at and around the reacting bonds, with all the others held.", "warnings": "The optimiser's points go through the program's interface for dynamics, which can warn of a trajectory's energy whenever the search jumps to an unrelated structure. A real change of electronic state at a given structure shows against its single point, and is then listed as a doubt."}, "known_errors": ["This sort missed our check against the temperatures at which chlorosilanes begin to exchange Cl for F on fluoride powders, which tests only an order. Over 14 cases, the path's highest point over the free reagent in r²SCAN+rVV10 put 16 of 22 like pairs (73%) in the measured order, where the mark was 75% and chance gives 50%. No other reagent or sort of surface was tested. Si(CH₃)₄, which doesn't react, lay above SiCl₄ on 5 of the 5 fluorides that have both values, where the mark was 5 of 6. No single step's measured barrier was found.", "A search with twice the effort and another seed led DFT to a highest saddle or a product over 0.1 eV lower in 8 of 28 repeated cases (by up to 1.19 eV), and to another sort of outcome in 3. On bare oxides alone, it found a lower one in 4 of 7. A finer k-mesh changed 14 cases' energies by 0.003 eV on average (0.4% of their mean size), and by at most 0.01.", "Molecules and crystals passed our check of the changes between like cases, against measured or tabulated enthalpies, which include the vibrations that these energies lack. r²SCAN+rVV10's mean errors, with their shares of the enthalpies' mean size, were 0.17 eV (5%) for 19 sublimations of halides, 0.10 eV (9%) for 13 gaseous dimers and adducts, 0.31 eV (33%) for 9 gas reactions that each exchange two to four F for Cl (half of it from InF₃ alone) and 0.33 eV (35%) for 4 reactions that form gaseous acetylacetonates. In the first two groups its values mostly lie above the enthalpies. On r²SCAN+rVV10's structures the four shares were 4, 8, 50 and 52% in HSE06-D3(BJ); 11, 10, 39 and 46% in rev-vdW-DF2; 43, 42, 41 and 53% in RPBE; 4, 5, 35 and 24% in ωB97M-V.", "Energies are electronic ones, extrapolated to no smearing, with no zero-point, thermal or entropy terms and no spin–orbit coupling. They hold for this slab and coverage, and the slab's size wasn't varied for this case.", "No deeper bound state was searched for in this case."], "reacting_bonds": {"where_the_product's_search_began": "Ti goes to a bridging F of the same In atom", "bonds_to_form": ["Cl100–In22", "Ti97–F41"], "bonds_to_break": ["Ti97–Cl100"], "bonds_free_to_break_or_stay": ["F41–In21", "F41–In22"]}, "outcome": "No path for this step was found, so the barrier is unknown. The search ended thus: “It reacted in another way first.” The product is the lowest that a separate search with the potential found, relaxed by DFT.", "values": [{"quantity": "barrier", "definition": "No path was found.", "eV": null}, {"quantity": "adsorption energy", "definition": "The energy of the adsorbed complex less that of the reactants apart. It's negative where the gas binds. That state is a chemically bound adduct, with Ti97–F90 formed. Only places near the reacting sites were searched.", "eV": {"r²SCAN+rVV10": -1.83, "HSE06-D3(BJ)": -1.68, "rev-vdW-DF2": -1.43, "RPBE": 0.11, "ωB97M-V": -1.77}, "agreement": "The slab's 4 methods with dispersion agree on the sign, and span 0.40 eV, or 22% of r²SCAN+rVV10's value. RPBE, without dispersion, has the opposite sign to r²SCAN+rVV10.", "zero_point_term_to_add_eV": {"r²SCAN+rVV10": 0.05}}, {"quantity": "reaction energy", "definition": "The energy of the products apart less that of the reactants apart. It's negative where the step releases energy.", "eV": {"r²SCAN+rVV10": -0.2, "HSE06-D3(BJ)": -0.23, "rev-vdW-DF2": -0.24, "RPBE": -0.07, "ωB97M-V": -0.24}, "agreement": "The slab's 4 methods with dispersion agree on the sign, and span 0.04 eV, or 20% of r²SCAN+rVV10's value. RPBE, without dispersion, has the same sign as r²SCAN+rVV10.", "zero_point_term_to_add_eV": {"r²SCAN+rVV10": 0.0}}], "notes": ["DFT also converged a saddle of a proposed path, at +0.03 eV from the reactants apart, which isn't on the path that is given."], "states": {"about": "All of these are r²SCAN+rVV10's, unless a key names another method. An atom's number is its place in the cell, and a bonded neighbour is any atom within about 1.3 times the sum of the covalent radii, which at a saddle can be a mere contact. Energies count from the surface before the step, with any arriving gas far away. A slab's gap and edges are those of the whole thin slab at its k-points, surface states and underside included, so they aren't the material's own. Where a molecule has no bound empty level, its LUMO is a state of its box. The dipole is the whole cell's, and is positive where its positive end is on top. A bond is called parted once it's over a fifth longer than at first, so its atoms can still be bonded neighbours.", "in_order": [{"state": "the surface before the step", "is": "a minimum", "lengths_Å": {"F41–In21": 2.08, "F41–In22": 2.07}, "bonded_neighbours_Å": {"In21": "F41 2.08, F35 2.08, F71 2.09, F76 2.09, F44 2.09, F89 2.13", "In22": "F41 2.07, F42 2.08, F86 2.08, F88 2.10, F74 2.10, Cl96 2.55", "F41": "In22 2.07, In21 2.08"}, "bader_charges_e": {"In21": 2.23, "In22": 2.16, "F41": -0.74}, "gap_eV": {"r²SCAN+rVV10": 3.77, "HSE06-D3(BJ)": 4.82}, "band_edges_from_the_vacuum_eV": {"r²SCAN+rVV10": {"highest_filled": -8.61, "lowest_empty": -4.83}, "HSE06-D3(BJ)": {"highest_filled": -9.32, "lowest_empty": -4.5}}, "dipole_e_Å": 0.0}, {"state": "the arriving gas", "is": "a molecule of TiCl₄", "lengths_Å": {"Ti97–Cl100": 2.17}, "bonded_neighbours_Å": {"Ti97": "Cl98 2.17, Cl101 2.17, Cl100 2.17, Cl99 2.17", "Cl100": "Ti97 2.17"}, "bader_charges_e": {"Ti97": 2.03, "Cl100": -0.51}, "homo_lumo_gap_eV": {"r²SCAN+rVV10": 4.07, "HSE06-D3(BJ)": 5.11}}, {"state": "the adsorbed complex", "is": "a minimum off the path, the lowest that was found with the gas whole, which may lie at another site", "energy_eV": -1.83, "lengths_Å": {"Ti97–Cl100": 2.52, "Ti97–F90": 1.89, "Ti97–F87": 2.02}, "bonded_neighbours_Å": {"F87": "Ti97 2.02, In19 2.29, In23 2.54", "F90": "Ti97 1.89, In20 2.14", "Ti97": "F90 1.89, F87 2.02, Cl101 2.18, Cl99 2.30, Cl98 2.35, Cl100 2.52", "Cl100": "In19 2.45, Ti97 2.52"}, "bader_charges_e": {"F87": -0.76, "F90": -0.7, "Ti97": 2.22, "Cl100": -0.56, "sum over the atoms from the gas": 0.15}, "gap_eV": {"r²SCAN+rVV10": 3.13, "HSE06-D3(BJ)": 4.22}, "dipole_e_Å": -0.11, "other_bonds_since_the_reactants": "In17–Cl99, In19–Cl100, In23–Cl98, F87–Ti97 and F90–Ti97 formed, and In19–F90 and In23–F87 parted"}, {"state": "the surface after the step", "is": "a minimum", "lengths_Å": {"Cl100–In22": 2.46}, "bonded_neighbours_Å": {"In21": "F76 2.07, F35 2.08, F71 2.09, F44 2.11, F89 2.16, Cl100 2.50", "In22": "F86 2.07, F42 2.08, F74 2.10, F88 2.12, Cl100 2.46, Cl96 2.56", "Cl100": "In22 2.46, In21 2.50"}, "bader_charges_e": {"In21": 2.15, "In22": 2.08, "Cl100": -0.55}, "gap_eV": {"r²SCAN+rVV10": 3.78, "HSE06-D3(BJ)": 4.82}, "band_edges_from_the_vacuum_eV": {"r²SCAN+rVV10": {"highest_filled": -8.6, "lowest_empty": -4.82}, "HSE06-D3(BJ)": {"highest_filled": -9.31, "lowest_empty": -4.49}}, "dipole_e_Å": -0.01, "other_bonds_since_the_reactants": "In21–Cl100 formed"}, {"state": "the leaving gas", "is": "a molecule of TiCl₃F", "lengths_Å": {"Ti97–F41": 1.74}, "bonded_neighbours_Å": {"F41": "Ti97 1.74", "Ti97": "F41 1.74, Cl98 2.18, Cl99 2.18, Cl101 2.18"}, "bader_charges_e": {"F41": -0.59, "Ti97": 2.13}, "homo_lumo_gap_eV": {"r²SCAN+rVV10": 4.17, "HSE06-D3(BJ)": 5.21}}]}, "structures": {"about": "Positions in Å of the reacting groups and the atoms that hold them, with the vacuum along +z. The minima and saddles are r²SCAN+rVV10's. The slab is periodic in its plane, so two bonded atoms may be printed a cell apart.", "the surface before the step": "In21 10.59 2.58 14.93; In22 13.41 -0.06 14.99; F35 9.96 1.85 13.08; F41 11.82 1.08 15.67; F42 12.84 0.61 13.11; F44 9.00 1.42 15.63; F71 12.05 3.47 13.74; F74 14.68 1.51 15.57; F76 9.06 4.00 14.90; F86 14.87 -1.03 13.87; F88 11.89 -1.49 14.89; F89 11.85 3.74 16.20; Cl96 14.78 -1.23 16.80", "the surface after the step": "In21 10.55 2.62 14.97; In22 13.46 -0.12 14.99; F35 9.97 1.87 13.11; F42 12.83 0.62 13.15; F44 8.84 1.54 15.57; F71 12.08 3.41 13.79; F74 14.68 1.50 15.52; F76 9.09 4.08 14.88; F86 14.91 -1.04 13.84; F88 11.97 -1.59 14.69; F89 11.85 3.80 16.22; Cl96 14.90 -1.25 16.79; Cl100 11.66 0.86 16.36"}, "run_times": ["search for low forms with the learned potential PET-MAD and D3(BJ), 2 runs (96 atoms): 831 to 873 s each on 16 vCPUs (AMD EPYC, Intel Xeon).", "r²SCAN+rVV10 relaxation, with the learned potential PET-MAD choosing the steps, 12 runs (96 to 101 atoms): 25 to 70 s each on 16 vCPUs (AMD EPYC, Intel Xeon).", "r²SCAN+rVV10 single point, with a search for lower electronic states, 12 runs (96 to 101 atoms): 36 to 97 s each on 16 vCPUs (AMD EPYC, AMD EPYC 9755, Intel Xeon).", "search for a molecule's low forms with the learned potential OrbMol-v2, 2 runs (5 atoms): 14 to 16 s each on 8 vCPUs (AMD EPYC).", "search for the step's paths with the learned potential PET-MAD and D3(BJ), 2 runs (101 atoms): 8,981 to 9,112 s each on 16 vCPUs (AMD EPYC, Intel Xeon).", "r²SCAN+rVV10 relaxation of a molecule in the DFT code, with the learned potential PET-MAD choosing the steps, 3 runs (5 atoms): 20 to 43 s each on 8 vCPUs (AMD EPYC, Intel Xeon).", "r²SCAN+rVV10 single point of a molecule in the DFT code, with a search for lower electronic states, 5 runs (5 atoms): 30 to 65 s each on 8 vCPUs (AMD EPYC, Intel Xeon).", "r²SCAN+rVV10 search for saddles and their ends in the DFT code, with the learned potential PET-MAD choosing the steps, 2 runs (101 atoms): 735 to 2,533 s each on 16 vCPUs (AMD EPYC, Intel Xeon).", "search for the lowest product with the learned potential PET-MAD and D3(BJ) (101 atoms): 211 s on 16 vCPUs (Intel Xeon).", "rev-vdW-DF2 single point of a molecule in the DFT code, with a search for lower electronic states, 4 runs (5 atoms): 15 to 27 s each on 8 vCPUs (AMD EPYC).", "RPBE single point of a molecule in the DFT code, with a search for lower electronic states, 4 runs (5 atoms): 8 to 14 s each on 8 vCPUs (AMD EPYC).", "HSE06-D3(BJ) single point of a molecule in the DFT code, with a search for lower electronic states, 2 runs (5 atoms): 21 to 23 s each on 8 vCPUs (AMD EPYC).", "ωB97M-V single point of a molecule in the DFT code, with a search for lower electronic states, 2 runs (5 atoms): 53 to 58 s each on 8 vCPUs (AMD EPYC).", "rev-vdW-DF2 single point, with a search for lower electronic states, 7 runs (96 to 101 atoms): 29 to 62 s each on 16 vCPUs (AMD EPYC, Intel Xeon).", "RPBE single point, with a search for lower electronic states, 7 runs (96 to 101 atoms): 19 to 130 s each on 16 vCPUs (AMD EPYC, Intel Xeon).", "HSE06-D3(BJ) single point, with a search for lower electronic states, 4 runs (96 to 101 atoms): 16 to 26 s each on one H100.", "ωB97M-V single point, with a search for lower electronic states, 5 runs (96 to 101 atoms): 22 to 36 s each on one H100.", "r²SCAN+rVV10 force constants by finite differences in the DFT code, 4 runs (96 to 101 atoms): 550 to 1,675 s each on 16 vCPUs (AMD EPYC, Intel Xeon).", "r²SCAN+rVV10 force constants by finite differences in the DFT code, 2 runs (5 atoms): 84 to 97 s each on 8 vCPUs (AMD EPYC).", "HSE06-D3(BJ) single point, with a search for lower electronic states, 3 runs (96 atoms): 14 to 15 s each on one H200.", "ωB97M-V single point, with a search for lower electronic states, 2 runs (96 atoms): 20 to 23 s each on one H200.", "r²SCAN+rVV10 relaxation of a molecule in the DFT code, with the learned potential OrbMol-v2 choosing the steps, 2 runs (5 atoms): 15 to 17 s each on 16 vCPUs (AMD EPYC).", "HSE06-D3(BJ) single point of a molecule in the DFT code, with a search for lower electronic states (5 atoms): 10 s on one H100.", "ωB97M-V single point of a molecule in the DFT code, with a search for lower electronic states, 2 runs (5 atoms): 13 to 16 s each on one H200.", "HSE06-D3(BJ) single point of a molecule in the DFT code, with a search for lower electronic states (5 atoms): 14 s on one H200."]}